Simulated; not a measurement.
{"formula": "HgZnSe2", "space_group": "Pna2_1", "property": "orbital make-up of the electronic states", "method": {"name": "r²SCAN+rVV10, with Löwdin's projections of the states", "program": "our DFT code", "known_error": "In our tests on 61 crystals, our DFT code and VASP agreed within 0.05 eV on a centre and 1 point on a share nine times in ten, but another choice of orbitals often changes a share by 10 to 60% of itself, and typically moves a centre by 0.1 eV, or by 0.3 for an early metal's d and 0.7 for a metal's p."}, "notes": ["Our DFT code projects the states on free atoms' orbitals, made orthogonal by Löwdin's method, and our own script averages over energy, so counts and shares are approximate.", "A shell's centre is the mean energy of the middle 80% of its filled states, over all its element's atoms, and its marks are the means around their 10% and 90% points. Its count includes its share of the bonds, so a formally empty shell has one too.", "In our tests against measurement (in arXiv:1505.05245 and arXiv:2007.11150), r²SCAN put the d states of Zn and Cd 1.6 to 3.2 eV too high.", "Energies are from the valence-band top, and states are counted down to −17 eV. A shell may have gaps between its marks, so its centre is a mean and needn't be a level. Weight in a distant band can pull a mark far out, and the centre too.", "The shares of the highest filled and the lowest empty state are means over any states that are degenerate with them. Those within 0.3 eV can differ, since a flatter band nearby can outweigh that state.", "These states are calculated without spin–orbit coupling, which would split Hg 5d and Se 4p.", "The remaining notes are on the crystal's structure and ground state.", "Without spin–orbit coupling, a narrow gap in r²SCAN+rVV10 of a compound of Sb, Te, Hg or Tl can be too wide as well as too narrow."], "caution": "Some of these results are doubtful; see the notes after them.", "values": {"filled_shells": {"Hg 5d": {"electrons_per_atom": 10.0, "centre_eV": -6.54, "lower_mark_eV": -6.9, "upper_mark_eV": -5.2}, "Zn 3d": {"electrons_per_atom": 10.0, "centre_eV": -6.58, "lower_mark_eV": -6.9, "upper_mark_eV": -6.0}, "Se 4p": {"electrons_per_atom": 5.1, "centre_eV": -2.56, "lower_mark_eV": -6.0, "upper_mark_eV": -0.8}}, "shares_within_0.3_eV_of_the_valence_band_top_percent": {"Se 4p": 88, "Hg 5d": 6, "Zn 3d": 3, "the rest": 2}, "shares_within_0.3_eV_of_the_conduction_band_bottom_percent": {"Se 4p": 16, "the rest": 83}, "shares_of_the_highest_filled_state_percent": {"Se 4p": 89, "Hg 5d": 6, "Zn 3d": 4, "the rest": 1}, "shares_of_the_lowest_empty_state_percent": {"Se 4p": 6, "the rest": 94}}, "structure": {"cell": {"a": 7.162, "b": 8.323, "c": 6.83}, "sites": [["Hg", "4a", 0.0875, 0.1241, 0], ["Zn", "4a", 0.0788, 0.6255, 0.0027], ["Se", "4a", 0.0678, 0.6113, 0.6452], ["Se", "4a", 0.0963, 0.1387, 0.6113]], "relaxed_in": "r²SCAN+rVV10", "starting_structure": "a calculated one from the Alexandria database"}, "ground_state": {"method": "r²SCAN+rVV10", "program": "our DFT code", "energy_above_hull_meV_per_atom": 20, "magnetic_order": "none"}, "notes_on_the_results": {"notes": ["At the conduction-band bottom the band is so light that few k-points lie near it, so the shares within 0.3 eV of it may be off by 10 points.", "The rest of the states lies in shells that aren't named, such as most elements' outer s, or in no orbital, as between the atoms. At the conduction-band bottom it is so large that the named shells are a poor description. Most metals' empty p shells aren't projected on, so their neighbours' counts and shares take in part of that weight."]}, "run_times": {"this_property": ["Our DFT code, r²SCAN+rVV10 single point with density of states (16 atoms, 80 k-points, 448-point k-mesh for the density of states): 65 s on 16 vCPUs (AMD EPYC)."]}}